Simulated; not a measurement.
{"formula": "Ag3NbSe4", "space_group": "P-43m", "property": "piezoelectric response", "method": {"name": "r²SCAN+rVV10, from the Berry phases and stresses of strained cells, the Born charges and the vibrations at Γ, at 0 K, with the response to a field in r²SCAN", "program": "dft", "known_error": "In our tests of r²SCAN on three crystals like wurtzite, d₃₃ was 2 to 20% from the measured one, and a soft crystal's coefficients, or those whose electrons' and atoms' parts largely cancel, can be much further off."}, "notes": ["The coefficients are the independent ones of one domain, in Voigt's notation, with x along a and y in the plane of a and b. e is for a held strain, and d for a free crystal. Both change sign in the inverted crystal.", "The remaining notes are on the crystal's structure and ground state.", "r²SCAN+rVV10 puts Cu's and Ag's filled d levels too high, so such a compound's gap is typically 0.6 to 1.1 eV too narrow, and can close."], "caution": "Some of these results are doubtful; see the notes after them.", "structure": {"cell": {"a": 6.126}, "sites": [["Ag", "3c", 0, 0.5, 0.5], ["Nb", "1b", 0.5, 0.5, 0.5], ["Se", "4e", 0.2658, 0.2658, 0.2658]], "relaxed_in": "r²SCAN+rVV10", "starting_structure": "a calculated one, made by putting other elements into a structure from the Materials Project or the Crystallography Open Database and relaxing it with the learned potential PET-OMat"}, "values": {"largest_longitudinal_e_C_per_m2": 0.08, "largest_longitudinal_d_pC_per_N": 6.2, "largest_shear_d_pC_per_N": 10.7, "size_of_hydrostatic_d_pC_per_N": 0.0, "largest_longitudinal_g_mV_m_per_N": 117, "largest_thickness_coupling_k2_percent": 0.3, "largest_shear_thickness_coupling_k2_percent": 1.3, "largest_clamped_film_e31f_C_per_m2": 0.11, "largest_harvesting_figure_GPa": 0.22, "e_C_per_m2": {"e14": -0.07}, "d_pC_per_N": {"d14": -10.7}, "elastic_constants_GPa": {"C11": 51.7, "C12": 11.0, "C44": 6.1}}, "ground_state": {"method": "r²SCAN+rVV10", "program": "dft", "energy_above_hull_meV_per_atom": 23, "magnetic_order": "none"}, "notes_on_the_results": {"notes": ["The longitudinal e is largest in size along [111], at −0.08 C/m². Of that, +0.07 comes from the electrons with the atoms held, and −0.15 from the atoms' shifts, to which the vibration at 281 cm⁻¹ (59% Nb and 38% Se, by kinetic energy) gives −0.13.", "A plate's most nearly longitudinal thickness vibration has a coupling k² of up to 0.3%, with the plate's normal along [111]. Along it, the static permittivity with the cell held is 5.9, and the stiffness against stretching is 33 GPa. A shear thickness vibration's k² is up to 1.3%, with the normal along [110]. Its motion is along (x, y, z) = (0.00, 0.00, 1.00), with an e of 0.07 C/m² in size and a stiffness at zero field of 6.1 GPa. The static permittivity along that normal is 5.9.", "In a film that its substrate holds in the plane, the transverse coefficient e₃₁,f, which is the charge on its faces for a stretch in the plane, is up to 0.11 C/m² in size, with the film's normal along (x, y, z) = (0.39, 0.39, 0.84). With that normal, e₃₁,f is +0.11 C/m² for a stretch along (x, y, z) = (0.71, −0.71, 0.00), against +0.04 for one across that. Of the +0.11, −0.10 comes from the electrons with the atoms held, and +0.21 from the atoms' shifts, to which the vibration at 281 cm⁻¹ (59% Nb and 38% Se, by kinetic energy) gives +0.18. The harvesting figure e₃₁,f²/ε is up to 0.22 GPa, with the normal along (x, y, z) = (0.39, 0.39, 0.84), where the film's relative permittivity is 5.9.", "In size, the largest longitudinal d is 6.2 pC/N, along [111]. The largest voltage coefficient g of a plate with electrodes on its faces, which is d over the free crystal's permittivity, both along its normal, is 117 mV m/N, along [111]. The largest shear coefficient of any cut is 10.7 pC/N in size, with the field along [001], and the shear in the plane normal to the field. The crystal isn't polar, so an equal pressure on all sides gives no polarisation.", "No total e here reaches 0.1 C/m², and two programs' values can differ by 0.02 C/m², so e and the figures that follow from it are rough."]}, "run_times": {"this_property": ["r²SCAN+rVV10 finite-difference Γ-point phonons with their ground state (8 atoms, 5×5×5 k-mesh): 29 s on 16 vCPUs (AMD EPYC).", "r²SCAN DFPT permittivity and Born charges with their ground state (8 atoms, 5×5×5 k-mesh, further k-points of its own for the field's response): 16 s on 16 vCPUs (AMD EPYC).", "r²SCAN+rVV10 single point with Berry-phase polarisation, 3 runs (8 atoms, 6×6×6 k-mesh): 12 to 29 s each on 4 vCPUs (AMD EPYC), summing to 68 s.", "Together these used 17 vCPU-minutes."]}}